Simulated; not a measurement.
{"formula": "YMn6Sn6", "space_group": "P6/mmm", "property": "orbital make-up of the electronic states", "method": {"name": "r²SCAN, with Löwdin's projections of the states", "program": "our DFT code", "known_error": "In our tests on 61 crystals, our DFT code and VASP agreed within 0.05 eV on a centre and 1 point on a share nine times in ten, but another choice of orbitals often changes a share by 10 to 60% of itself, and typically moves a centre by 0.1 eV, or by 0.3 for an early metal's d and 0.7 for a metal's p."}, "notes": ["Our DFT code projects the states on free atoms' orbitals, made orthogonal by Löwdin's method, and our own script averages over energy, so counts and shares are approximate.", "A shell's centre is the mean energy of the middle 80% of its filled states, over all its element's atoms, and its marks are the means around their 10% and 90% points. Its count includes its share of the bonds, so a formally empty shell has one too.", "Energies are from the Fermi level, and states are counted down to −12 eV, or −17 for Y 4d, Sn 5s and Sn 5p. A shell may have gaps between its marks, so its centre is a mean and needn't be a level. Weight in a distant band can pull a mark far out, and the centre too.", "Densities of states are of both spins, and are converged to about 5%, except beside narrow peaks and in dips. Those at the Fermi level are averaged over about 0.1 eV, so beside a steep edge they take in its tail.", "The rest of the states lies in shells that aren't named, such as most elements' outer s, or in no orbital, as between the atoms. Most metals' empty p shells aren't projected on, so their neighbours' counts and shares take in part of that weight.", "The d shell of Y is wide enough to take in part of the neighbours' states, so its weight in the filled states and at the Fermi level can be too high.", "These states are calculated without spin–orbit coupling, which would split Sn 5p.", "The remaining notes are on the crystal's structure and ground state.", "r²SCAN can give a metal moments that are too large, or that the real one lacks, and can choose the wrong order.", "r²SCAN's large moments on Mn made several metals' volumes over 5% too large in our tests."], "caution": "The crystal's structure or ground state is in some doubt; see the notes after the results.", "values": {"filled_shells": {"Y 4d": {"electrons_per_atom": 2.4, "centre_eV": -2.47, "lower_mark_eV": -7.3, "upper_mark_eV": -0.4}, "Mn 3d": {"electrons_per_atom": 5.7, "centre_eV": -2.99, "lower_mark_eV": -4.4, "upper_mark_eV": -1.0}, "Sn 5s": {"electrons_per_atom": 1.5, "centre_eV": -7.73, "lower_mark_eV": -10.1, "upper_mark_eV": -3.0}, "Sn 5p": {"electrons_per_atom": 3.0, "centre_eV": -3.26, "lower_mark_eV": -6.9, "upper_mark_eV": -0.9}}, "states_at_the_fermi_level_per_eV_per_atom": 0.63, "mean_states_per_eV_per_atom_in_ranges_from_the_fermi_level": {"−1.5 to 0 eV": 0.55, "−0.3 to 0 eV": 0.47, "0 to 0.3 eV": 0.92, "0 to 1.5 eV": 0.62}, "shares_at_the_fermi_level_percent": {"Mn 3d": 59, "Sn 5p": 21, "Y 4d": 8, "Sn 5s": 4, "the rest": 9}, "states_at_the_fermi_level_per_eV_per_atom_of_its_element": {"Y 4d": 0.62, "Mn 3d": 0.81, "Sn 5s": 0.058, "Sn 5p": 0.28}}, "structure": {"cell": {"a": 5.682, "c": 9.142}, "sites": [["Y", "1a", 0, 0, 0], ["Mn", "6i", 0.5, 0, 0.247], ["Sn", "2c", "1/3", "2/3", 0], ["Sn", "2d", "1/3", "2/3", 0.5], ["Sn", "2e", 0, 0, 0.3358]], "relaxed_in": "r²SCAN", "starting_structure": "a calculated one from the Materials Project"}, "ground_state": {"method": "r²SCAN", "program": "our DFT code", "energy_above_hull_meV_per_atom": 4, "magnetic_order": "ferromagnetic", "kind_of_order_is_decided_in_this_method": false}, "notes_on_the_results": {"notes": ["Within 1.5 eV of the Fermi level the density of states, per eV and atom and averaged over about 0.1 eV, is highest (0.99) at +0.20 eV. It stays above half of that from −0.13 to +0.47 eV. Within 1.5 eV of the Fermi level it is lowest (0.32) at +0.75 eV.", "The remaining notes are on the crystal's structure and ground state.", "The magnetic order is undecided, since the lowest states are too close to rank with confidence."]}, "run_times": {"this_property": ["Our DFT code, r²SCAN single point with density of states (13 atoms, 196 k-points, 1,568-point k-mesh for the density of states, spin-polarised): 53 s on 16 vCPUs (AMD EPYC)."]}}